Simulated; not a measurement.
{"formula": "Na4Er3BiS8", "space_group": "R-3m", "property": "relaxed structure and formation energy", "method": {"name": "r²SCAN", "program": "Our DFT code, and our DFT code for spin–orbit coupling", "known_error": "On compounds of trivalent lanthanides with 4f in the core in our tests, it missed measured volumes by 1.5% and five formation enthalpies by 0.1 eV per atom on average. Its competing phases and elements may have used any of our builds. Put on one zero, their energies agreed within 0.13 meV per atom in nine of ten, but about one magnetic run in fifty ended in another state."}, "notes": ["A learned potential took the relaxation's first steps, and DFT finished it. No distortion of lower symmetry was looked for, except any that an order of spins or orbitals brings, so the crystal may be unstable against one.", "The values with spin–orbit coupling rest on a further run, with no atom moved. All the others leave it out. In our tests on four compounds of Pb, formation energies lay 0.12 eV per atom below measured enthalpies on average without the coupling, and 0.03 below with it.", "The hull is built from a list of measured and predicted phases of these elements, in the same method. Most of those were relaxed by a learned potential and then loosely by DFT, which in a few left the potential's cell as it was.", "A label such as Na1 counts that element's sites, in the structure's order.", "Our list of phases has no other structure of this formula, so none was compared.", "Er is calculated as trivalent, with its 4f electrons held in the core, so their moment and levels are left out. Its PAW file is pslibrary's, regenerated with an added f projector that was set by agreement with VASP.", "Without spin–orbit coupling, the gap in r²SCAN of a compound of Pb, Bi or Po can be far wider than the real one, as it is in PbTe and Bi₂Te₃.", "With spin–orbit coupling a gap in r²SCAN is usually too narrow, so it needn't be nearer the real one than the gap without."], "caution": "Some of these results are doubtful; see the notes after them.", "structure": {"cell": {"a": 7.934, "c": 19.882}, "sites": [["Na", "3a", 0, 0, 0], ["Na", "9e", 0.5, 0, 0], ["Er", "9d", 0.5, 0, 0.5], ["Bi", "3b", 0, 0, 0.5], ["S", "6c", 0, 0, 0.2417], ["S", "18h", 0.1624, 0.8376, 0.0901]], "relaxed_in": "r²SCAN", "before_relaxation": {"source": "a calculated one from the Alexandria database", "space_group": "R-3m", "cell": {"a": 7.973, "c": 20.082}, "sites": [["Na", "3a", 0, 0, 0], ["Na", "9e", 0.5, 0, 0], ["Er", "9d", 0.5, 0, 0.5], ["Bi", "3b", 0, 0, 0.5], ["S", "6c", 0, 0, 0.2411], ["S", "18h", 0.1623, 0.8377, 0.0905]]}}, "values": {"formation_energy_eV_per_atom": -1.828, "energy_above_hull_meV_per_atom": 2, "band_gap_eV": 2.76, "density_g_per_cm3": 4.87, "volume_Å3_per_atom": 22.58, "magnetic_order_without_4f_moments": "none", "formation_energy_with_spin_orbit_eV_per_atom": -1.804, "band_gap_with_spin_orbit_eV": 2.48, "dimensions_of_bonding": 3, "is_polar": false, "nearest_neighbours_Å": {"Er–S": 2.73, "Bi–S": 2.8, "Na–S": 2.86}, "neighbours": {"Na1": "6 S at 2.86 Å [NaS₆ octahedron, angles 85 to 95°]", "Na2": "6 S at 2.93 Å [NaS₆ octahedron, angles 85 to 95°]", "Er": "6 S at 2.73 Å [ErS₆ octahedron, angles 87 to 93°]", "Bi": "6 S at 2.80 Å [BiS₆ octahedron, angles 87 to 93°]", "S1": "3 Er at 2.73 Å and 3 Na at 2.93 Å", "S2": "2 Er at 2.73 Å, 1 Bi at 2.80 Å and 3 Na (1 at 2.86 and 2 at 2.93 Å)"}, "shortest_distances_of_other_pairs_Å": {"Na–Na": 3.97, "Er–Er": 3.97, "Er–Bi": 3.97}, "lowest_mixture_of_other_formulas": [{"formula": "NaErS2", "space_group": "R-3m", "share_of_atoms": 0.75, "formation_energy_eV_per_atom": -2.147, "structure_is_from": "the Materials Project"}, {"formula": "NaBiS2", "space_group": "R-3m", "share_of_atoms": 0.25, "formation_energy_eV_per_atom": -0.878, "structure_is_from": "the Materials Project"}], "energy_above_that_mixture_meV_per_atom": 2}, "notes_on_the_results": {"notes": ["Through its 6 S, Na1 shares edges with 6 Na and 6 Er, and corners with 6 Bi. Through its 6 S, Na2 shares edges with 6 Na, 4 Er and 2 Bi, and corners with 6 Er. Through its 6 S, Er shares edges with 6 Na, 4 Er and 2 Bi, and corners with 6 Na. Through its 6 S, Bi shares edges with 6 Na and 6 Er, and corners with 6 Na.", "The formation energy is relative to bcc Na, hcp Er (with weak ferromagnetic 5d moments in r²SCAN; another order or stacking of that metal may lie slightly lower), rhombohedral Bi and orthorhombic S₈.", "Formation energies here have false steps from one lanthanide to the next. The energy above the hull mostly cancels these steps. These calculations overstate the lanthanides' contraction. In our r²SCAN tests against measured cells, insulators' volumes were typically 2% too large with Pr or Nd and 1 to 2% too small with Dy to Tm, against 0.5% too large with Y, La or Lu.", "No moments survive from a start with parallel spins.", "Whether the band gap is direct is left open, since the calculated cell is nearly 4 copies of a smaller one, whose bands it folds together.", "The earlier builds can't add it with PAW files that hold 4f electrons in the core. The two runs' gaps are 2.47 eV with the coupling and 2.74 eV without it, and the gap that is given adds that change to the ground state's own."]}, "run_times": {"relaxation_and_ground_state": ["The learned potential PET-OMat, first guess at the structure, which DFT may not use (16 atoms): 8 s on 4 vCPUs (AMD EPYC).", "Our DFT code, r²SCAN single point, 2 runs (16 atoms): 11 s (3×3×3 k-mesh, spin-polarised) and 18 s (5×5×5 k-mesh) on 4 vCPUs (Intel Xeon).", "Our DFT code, r²SCAN relaxation (16 atoms, 3×3×3 k-mesh, 5 steps): 12 s on 4 vCPUs (Intel Xeon).", "Our DFT code, r²SCAN single point with band energies (16 atoms, 3×3×3 k-mesh, bands at 40 k-points): 8 s on 16 vCPUs (Intel Xeon).", "Our DFT code, r²SCAN single point with band energies (16 atoms, 3×3×3 k-mesh, bands at 28 k-points): 16 s on 4 vCPUs (Intel Xeon).", "Our DFT code, r²SCAN single point with band energies (16 atoms, 16 k-points, bands at 10 k-points): 20 s on 4 vCPUs (Intel Xeon).", "Our DFT code, r²SCAN+SOC single point with band energies (16 atoms, 16 k-points, bands at 10 k-points, with a search for the band edges over many further k-points): 41 s on 4 vCPUs (AMD EPYC).", "Together these used 11 vCPU-minutes."]}}